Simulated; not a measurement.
{"formula": "ScGaAl", "space_group": "Immm", "property": "electric field gradients and quadrupole couplings", "method": {"name": "r²SCAN", "program": "dft", "known_error": "In our tests on 74 crystals, 83 quadrupole couplings of various elements lay typically 10% from the measured ones, and within 25% four times in five, though small ones can be far off."}, "notes": ["The gradients are for atoms at rest. Vzz is the tensor's principal value of largest size. A coupling is the size of eQVzz/h, for the isotope's tabulated quadrupole moment Q (Stone, IAEA, INDC(NDS)-0833, 2021)."], "caution": "Some of these results are doubtful; see the notes after them.", "structure": {"cell": {"a": 4.346, "b": 6.464, "c": 7.581}, "sites": [["Sc", "4g", 0, 0.2518, 0], ["Ga", "4i", 0, 0, 0.334], ["Al", "4j", 0.5, 0, 0.1678]], "relaxed_in": "r²SCAN", "starting_structure": "a calculated one from the Alexandria database"}, "values": {"sites": {"Sc": {"Vzz_1e21_V_per_m2": -2.74, "asymmetry": 0.1, "isotope": "45Sc", "quadrupole_coupling_size_MHz": 14.6, "highest_NQR_line_MHz": 3.12}, "Ga": {"Vzz_1e21_V_per_m2": 4.05, "asymmetry": 0.71, "isotope": "69Ga", "quadrupole_coupling_size_MHz": 16.7, "highest_NQR_line_MHz": 9.05}, "Al": {"Vzz_1e21_V_per_m2": 2.1, "asymmetry": 0.32, "Vzz_axis": "along b", "isotope": "27Al", "quadrupole_coupling_size_MHz": 7.45, "highest_NQR_line_MHz": 2.19}}}, "ground_state": {"method": "r²SCAN", "program": "dft", "energy_above_hull_meV_per_atom": 26, "magnetic_order": "none"}, "notes_on_the_results": {"notes": ["By Löwdin's projections, Al's p orbital along the axis of Vzz holds 0.74 electrons, and the two across it 0.79 each on average. These counts move charge from anions to cations, so they compare only between sites with like neighbours, and to about 0.03 electron. In our tests an imbalance of under 0.2 electron followed the gradient poorly.", "At Sc and Ga, a coarser mesh of k-points may change the gradient by up to a quarter, or by 0.04 × 10²¹ V/m² where it is small.", "The remaining notes are on the crystal's structure and ground state.", "Another structure of this formula, one from Alexandria in space group Pnma, lies 22 meV per atom below the crystal."]}, "run_times": {"this_property": ["r²SCAN single point with electric field gradients, 2 runs (6 atoms): 7 s (2,048 k-points) and 25 s (4,608 k-points) on 16 vCPUs (Intel Xeon).", "r²SCAN single point (6 atoms, 864 k-points): 31 s on 4 vCPUs (Intel Xeon).", "Together these used 11 vCPU-minutes."]}}